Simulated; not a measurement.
{"formula": "CsTlCl3", "space_group": "I4/m", "property": "band gap", "method": {"name": "HSE06, without phonons or spin–orbit coupling, but for the values that name the coupling", "program": "dft", "known_error": "In our tests on 150 semiconductors to which it gave 1 to 4 eV, HSE06 missed the measured gap by 0.3 eV on average, and was up to about 1 eV too narrow in ionic ones."}, "notes": ["HSE06's band edges were sought on its k-mesh, at points where the ground state's bands lie at or near their edges, and where its own levels pointed to a narrower gap. So a place that symmetry doesn't fix is usually taken from those bands, and is only rough.", "The change that spin–orbit coupling makes to the gap is from HSE06 made self-consistent with it.", "Coordinates of k are in the reciprocal axes of the conventional cell."], "values": {"band_gap_eV": 1.8, "gap_type": "indirect", "valence_top_at": "zone-boundary point k = (0, 0, 1)", "conduction_bottom_at": "zone-boundary point k = (0.5, 0, 0.5)", "least_direct_gap_eV": 2.38, "least_direct_gap_at": "near k = (0.5, 0.5, 0.48)", "band_gap_with_spin_orbit_eV": 1.77, "least_direct_gap_with_spin_orbit_eV": 2.37}, "measured": ["Measured on Cs2Tl2Cl6 (double perovskite): band gap 2.5 eV (indirect).", "Measured on CsTlCl3 (perovskite): optical gap 2.5 eV (approximate value)."], "structure": {"cell": {"a": 7.719, "c": 11.247}, "sites": [["Cs", "4d", 0, 0.5, 0.25], ["Tl", "2a", 0, 0, 0], ["Tl", "2b", 0, 0, 0.5], ["Cl", "4e", 0, 0, 0.2329], ["Cl", "8h", 0.1796, 0.2843, 0]], "relaxed_in": "r²SCAN+rVV10", "starting_structure": "a calculated one from the Open Quantum Materials Database"}, "ground_state": {"method": "r²SCAN+rVV10", "program": "dft", "energy_above_hull_meV_per_atom": 13, "band_gap_eV": 1.33, "band_gap_with_spin_orbit_eV": 1.3, "magnetic_order": "none"}, "notes_on_the_results": {"notes": ["The remaining notes are on the crystal's structure and ground state.", "The crystal's relaxation began in space group P-1 with 10 atoms in the primitive cell, and ended within 0.03 Å of the higher symmetry of space group I4/m."]}, "run_times": {"this_property": ["HSE06 single point with band energies (10 atoms, 48 k-points, bands at 8 k-points): 28 s on 32 vCPUs (Intel Xeon).", "HSE06 single point with band energies (10 atoms, 3×3×3 k-mesh, bands at 3 k-points): 32 s on 16 vCPUs (Intel Xeon).", "HSE06+SOC single point with band energies (10 atoms, 3×3×3 k-mesh, bands at 3 k-points): 3.9 min on 16 vCPUs (Intel Xeon).", "Together these used 86 vCPU-minutes."]}}